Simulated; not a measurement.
{"fragment": "cyclo[CH2CHCHCHCHCH]", "formula": "C6H7", "face": "Ru(0001)", "about": "Part of a network of reactions for the thermal atomic layer deposition of Ru on itself. The slab was cut from the crystal at rev-vdW-DF2's lattice (a = 2.711, c = 4.276 Å), and is 6.4 Å thick, with its lowest 50% of atoms held. In rev-vdW-DF2's tests of this slab with Cl, CO and an adatom, a finer k-mesh than the energies' moved an energy of adsorption by up to 0.01 eV (0.5%), a wider cell (where the site was the same) by 0.01 eV (0.6%), and more held layers by 0.07 eV (3.3%), where the percentages are of those energies' mean size.", "method": "Plane-wave PAW DFT. rev-vdW-DF2 made the structures and vibrations, from starts that learned potentials proposed, and r²SCAN+rVV10, optB88-vdW and RPBE are single points on those structures. optB88-vdW is close kin to rev-vdW-DF2, so their agreement shows little, and RPBE has no dispersion, so it binds large fragments too weakly. A star marks what is adsorbed. Each fragment is alone in its cell on a clean face, where a film that grows is crowded and rough. Energies are electronic, with no zero-point energy unless they say so. The slab is Ru64, with its lowest 32 atoms held, in a cell of 1.02 nm² by 22.5 Å, with a dipole correction. Its k-mesh is 2×2 shifted for structures and 3×3 shifted for energies, which are extrapolated from a Gaussian smearing of 0.2 eV. Each energy had a search for lower electronic states. rev-vdW-DF2's also tested for a magnet, and the other methods have spin only where it found one. Free molecules and solids were relaxed in rev-vdW-DF2 too, in cells and meshes of their own, and each method has one cutoff for them and the slab. Atoms count as bonded within 1.22 times the sum of their covalent radii plus 0.1 Å, and hollows of different stacking aren't told apart. Wavenumbers are with the slab held still, so by the reduced mass the stretch of a bond to one of its atoms is too low, by up to about half where that atom is much the lighter.", "search": "The learned potential PET-MAD relaxed 64 starts, which were made by docking it at random sites. It then tried 32 changes to the lowest. Another learned potential relaxed 96 more starts. DFT relaxed 2 of the proposed structures.", "known_errors": ["Against 9 binding energies of H, O and small molecules on Ru, Rh and Ir, derived from measurements, the mean absolute error was 0.33 eV (29% of the mean size) in rev-vdW-DF2, 0.49 (43%) in r²SCAN+rVV10, 0.33 (29%) in optB88-vdW and 0.29 (25%) in RPBE. In rev-vdW-DF2, all of them were too strong. RPBE's error is mostly that of NH₃ and two alkanes, which it binds too weakly or not at all. In rev-vdW-DF2, 7 differences between them of over 0.2 eV (0.61 on average) were 25% off, and 100% had the right sign. So rev-vdW-DF2 missed our pass mark (0.2 eV and 25%, with differences under 50% off and 85% right in sign). Trends between faces are barely tested. No measured case had a halogen, a precursor or a large ligand, or was on Mo or a compound.", "A random 75 early fragments were searched again, about three times as hard and from another seed. In rev-vdW-DF2 that found a state over 0.1 eV lower (3% of a mean formation energy) in 6 of them, by at most 0.8 eV. The larger ones among them had had about 50 to 65 starts on PET-MAD, where later ones have 112."], "first_starts_that_became_something_else_on_PET-MAD": {"cyclo[CCHCH2CHCHCH]* + H*": 5}, "formation_energy_eV": {"reaction": "6 CH4(g) → cyclo[CH2CHCHCHCHCH]* + 8.5 H2(g)", "rev-vdW-DF2": 3.92, "r²SCAN+rVV10": 4.41, "optB88-vdW": 4.05, "RPBE": 6.37, "range": "2.45 eV, 52% of their mean size (0.49 eV without RPBE)", "signs": "agree"}, "in_rev-vdW-DF2": {"bonded": "C to 1 Ru (×5)", "bonds_to_the_slab_Å": {"C1–Ru(s)": [2.14], "C3–Ru(s)": [2.46], "C5–Ru(s)": [2.17], "C10–Ru(s)": [2.17], "C12–Ru(s)": [2.45]}, "own_bonds_Å": {"C1–C3": 1.45, "C3–C5": 1.44, "C5–C7": 1.51, "C7–C10": 1.51, "C1–C12": 1.45, "C10–C12": 1.44}, "bader_charge_e": -0.36, "bader_charges_e": {"C1": -0.12, "C3": -0.13, "C5": -0.11, "C7": 0.06, "C10": -0.11, "C12": -0.13}, "work_function_eV": {"clean": 5.3, "with_it": 4.37}, "d_band_centre_of_the_bonded_atoms_when_clean_eV": -1.46, "largest_move_of_a_slab_atom_Å": 0.06, "wavenumbers_cm-1": "79 99 121 226 270 287 406 449 525 544 593 746 766 785 818 834 898 905 908 947 994 1045 1098 1101 1131 1254 1272 1336 1351 1364 1385 1419 2794 2819 2919 2923 3016 3018 3058", "poses_and_their_eV_above_it_on_the_structures_mesh": [["C to 1 Ru (×5)", 0.0], ["C to 1 Ru (×2); C to 2 Ru (×2)", 0.66]], "structure_Å": "C1 0.00 0.00 2.15; H2 -0.86 -0.49 2.60; C3 1.27 -0.70 2.10; H4 1.25 -1.78 2.31; C5 2.52 0.00 2.21; H6 3.36 -0.60 2.59; C7 2.48 1.42 2.72; H8 3.41 1.96 2.45; H9 2.46 1.42 3.84; C10 1.27 2.18 2.22; H11 1.17 3.21 2.59; C12 0.03 1.45 2.10; H13 -0.91 1.98 2.30; Ru(s) -0.23 -0.14 0.02; Ru(s) 2.51 -0.14 0.05; Ru(s) 1.14 2.24 0.05"}, "run_times": ["a search for a fragment's poses with the learned potential PET-MAD (77 atoms): 193 s on 16 vCPUs (AMD EPYC).", "relaxations with a learned potential, and not DFT (77 atoms): 13 s on one shared H100.", "rev-vdW-DF2 relaxation of a slab, 3 runs (64 to 77 atoms): 29 to 95 s each on 16 vCPUs (AMD EPYC).", "rev-vdW-DF2 single point on a slab, with a search for lower electronic states, 3 runs (64 to 77 atoms): 16 to 310 s each on 16 vCPUs (AMD EPYC).", "r²SCAN+rVV10 single point on a slab, with a search for lower electronic states, 2 runs (64 to 77 atoms): 130 to 159 s each on 16 vCPUs (AMD EPYC).", "optB88-vdW single point on a slab, with a search for lower electronic states, 2 runs (64 to 77 atoms): 32 to 58 s each on 16 vCPUs (AMD EPYC).", "RPBE single point on a slab, with a search for lower electronic states, 2 runs (64 to 77 atoms): 24 to 31 s each on 16 vCPUs (AMD EPYC).", "rev-vdW-DF2 force constants of an adsorbate by finite differences in the DFT code, 3 runs (77 atoms): 283 to 382 s each on 16 vCPUs (AMD EPYC)."]}